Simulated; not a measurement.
{"formula": "Pd3In", "space_group": "I4/mmm", "property": "vacancy", "of": {"defect": "Pd vacancy", "site": ["Pd", "4d", 0, 0.5, 0.25], "charge": 0}, "method": {"name": "r²SCAN supercell, relaxed in a fixed cell", "program": "dft", "known_error": "In 25 pure metals the vacancy's energy was 0.3 eV from the measured one on average and up to 1.1 eV off; no alloy or metallic compound was checked, and of magnetic compounds only two oxides, whose O vacancies were 0.3 and 0.9 eV too high."}, "notes": ["It is in a supercell of 72 atoms that repeats every 11.6 Å.", "In the compound the chemical potential of Pd is at most its element's, and wherever it is lower, the vacancy costs less by as much.", "An element's sites are numbered in the order in which the structure lists them."], "structure": {"cell": {"a": 4.08, "c": 15.349}, "sites": [["Pd", "4c", 0, 0.5, 0], ["Pd", "4d", 0, 0.5, 0.25], ["Pd", "4e", 0, 0, 0.1261], ["In", "4e", 0, 0, 0.375]], "relaxed_in": "r²SCAN", "starting_structure": "a calculated one from the Materials Project"}, "values": {"formation_energy_with_its_atom_put_in_its_element_eV": 1.12, "the_same_with_no_atom_moved_eV": 1.22, "element_as": "fcc Pd (space group Fm-3m, ferromagnetic in r²SCAN, unlike the real metal; the moments lower it by about 10 meV per atom)", "change_of_net_moment_muB": 0.0}, "ground_state": {"method": "r²SCAN", "program": "dft", "energy_above_hull_meV_per_atom": 0, "magnetic_order": "none"}, "notes_on_the_results": {"notes": ["Of the sites that DFT relaxed, the cheapest is Pd2.", "Relaxing moves the nearest atoms: 8 Pd by 0.02 Å inwards on average; 4 In by 0.08 Å inwards on average.", "A learned potential (PET-OMat) gave DFT its first guesses, and found no other low minimum by pushing the atoms around this vacancy. Also relaxed: Pd3, 0.05 eV higher (its largest move is Pd's 0.04 Å); Pd1, 0.12 eV higher (its largest move is In's 0.07 Å)."]}, "run_times": {"this_property": ["The learned potential PET-OMat, relaxations of a supercell with a vacancy (71 atoms, 3 defect positions): 44 s on 16 vCPUs (Intel Xeon).", "r²SCAN relaxation in a fixed cell, 4 runs (16 k-points): from 3.2 min (72 atoms, 4 steps) to 4.8 min (71 atoms, 3 steps) on 16 vCPUs, summing to 16 min.", "r²SCAN single point, 12 runs (71 atoms): from 41 s (16 k-points) to 9.1 min (16 k-points, spin-polarised) on 16 vCPUs, summing to 54 min.", "r²SCAN single point, 2 runs (8 atoms): 8 s (144 k-points) and 12 s (1,125 k-points) on 4 vCPUs (AMD EPYC).", "Together these used 19 vCPU-hours.", "Its runs, timed or not, include those on the perfect crystal, but not any shared ones behind its element's energy."]}}